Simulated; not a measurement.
{"formula": "Ta5Si3", "space_group": "I4/mcm", "property": "electric field gradients and quadrupole couplings", "method": {"name": "r²SCAN", "program": "dft", "known_error": "In our tests on 74 crystals, 83 quadrupole couplings of various elements lay typically 10% from the measured ones, and within 25% four times in five, though small ones can be far off."}, "notes": ["The gradients are for atoms at rest. Vzz is the tensor's principal value of largest size. A coupling is the size of eQVzz/h, for the isotope's tabulated quadrupole moment Q (Stone, IAEA, INDC(NDS)-0833, 2021). A site's number counts its element's sites in the structure's order.", "Spin–orbit coupling is left out, which can move the gradients at and beside Ta. In our tests it moved some heavy elements' by next to nothing, and Bi's in Bi₂Se₃ by over half.", "The remaining notes are on the crystal's structure and ground state.", "A real form can lie above another if it is made at high pressure or temperature. DFT can also misrank two forms, as r²SCAN puts rutile above anatase, and hcp Co above bcc."], "caution": "Some of these results are doubtful; see the notes after them.", "values": {"sites": {"Ta1": {"Vzz_1e21_V_per_m2": -12.5, "asymmetry": 0.0, "Vzz_axis": "along c (towards a neighbouring Ta)", "isotope": "181Ta", "quadrupole_coupling_size_MHz": 957, "highest_NQR_line_MHz": 205}, "Ta2": {"Vzz_1e21_V_per_m2": -6.35, "asymmetry": 0.09, "Vzz_axis": "at right angles to c (towards a neighbouring Ta)", "isotope": "181Ta", "quadrupole_coupling_size_MHz": 487, "highest_NQR_line_MHz": 104}, "Si1": {"Vzz_1e21_V_per_m2": 3.68, "asymmetry": 0.0}, "Si2": {"Vzz_1e21_V_per_m2": 3.94, "asymmetry": 0.46}}}, "structure": {"cell": {"a": 9.957, "c": 5.094}, "sites": [["Ta", "4b", 0, 0.5, 0.25], ["Ta", "16k", 0.075, 0.2198, 0], ["Si", "4a", 0, 0, 0.25], ["Si", "8h", 0.1653, 0.6653, 0]], "relaxed_in": "r²SCAN", "starting_structure": "a measured one from the Crystallography Open Database"}, "ground_state": {"method": "r²SCAN", "program": "dft", "energy_above_hull_meV_per_atom": 53, "magnetic_order": "none"}, "notes_on_the_results": {"notes": ["By Löwdin's projections, Ta1's d orbitals hold 4.22 electrons, and dxy + dx²−y² − (dxz + dyz)/2 − dz² is −0.22, with z along the axis of Vzz; Ta2's d orbitals hold 4.20 electrons, and dxy + dx²−y² − (dxz + dyz)/2 − dz² is −0.06, with z along the axis of Vzz. These counts move charge from anions to cations, so they compare only between sites with like neighbours, and to about 0.03 electron. A positive imbalance makes Vzz more positive, but uneven p orbitals, which aren't counted, often outweigh it.", "At Si1 and Si2, a coarser mesh of k-points may change the gradient by up to a quarter, or by 0.04 × 10²¹ V/m² where it is small.", "The remaining notes are on the crystal's structure and ground state.", "The crystal lies 53 meV per atom above another structure of this formula, a measured one (COD 1528331) in space group I4/mcm too but with its atoms arranged differently.", "Spin–orbit coupling takes the ground state's density of states at the Fermi level from 0.42 to 0.33 per eV per atom."]}, "run_times": {"this_property": ["r²SCAN single point with electric field gradients (16 atoms, 1,029 k-points): 10 s on 16 vCPUs (AMD EPYC).", "r²SCAN single point with electric field gradients (16 atoms, 360 k-points): 13 s on 4 vCPUs (AMD EPYC).", "r²SCAN single point (16 atoms, 360 k-points): 20 s on 4 vCPUs (AMD EPYC).", "Together these used 4.9 vCPU-minutes."]}}